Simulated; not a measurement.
{"formula": "Ti3Mo3Ge2Si", "space_group": "P-62m", "property": "relaxed structure and formation energy", "method": {"name": "r²SCAN", "program": "dft", "known_error": "On alloys and other crystals with few anions or none in our tests, it missed measured formation enthalpies by 0.05 eV per atom and volumes by 1.5% on average. Its competing phases and elements may have used any of our builds. Put on one zero, their energies agreed within 0.13 meV per atom in nine of ten, but about one magnetic run in fifty ended in another state."}, "notes": ["A learned potential took the relaxation's first steps, and DFT finished it. No distortion of lower symmetry was looked for, except any that an order of spins or orbitals brings, so the crystal may be unstable against one.", "The hull is built from a list of measured and predicted phases of these elements, in the same method. Most of those were relaxed by a learned potential and then loosely by DFT, which in a few left the potential's cell as it was.", "In our tests the cohesive energies of 22 transition metals missed by 0.4 eV per atom on average, and a compound carries its elements' errors in proportion.", "The states at the Fermi level are averaged over about 0.1 eV.", "Our list of phases has no other structure of this formula, so none was compared."], "values": {"formation_energy_eV_per_atom": -0.542, "energy_above_hull_meV_per_atom": 25, "cohesive_energy_eV_per_atom": 5.36, "band_gap_eV": 0.0, "states_at_fermi_level_per_eV_per_atom": 0.77, "unenhanced_sommerfeld_coefficient_mJ_per_K2_per_mol_of_atoms": 1.83, "density_g_per_cm3": 7.24, "volume_Å3_per_atom": 15.4, "magnetic_order": "none", "dimensions_of_bonding": 3, "is_polar": false, "nearest_neighbours_Å": {"Mo–Si": 2.45, "Mo–Ge": 2.63, "Ti–Si": 2.67}, "neighbours": {"Ti": "1 Si at 2.67 Å, 4 Ge at 2.73 Å, 6 Mo (4 at 2.87 and 2 at 2.99 Å) and 2 Ti at 3.27 Å", "Mo": "2 Si at 2.45 Å, 2 Ge at 2.63 Å, 6 Ti (4 at 2.87 and 2 at 2.99 Å) and 4 Mo (2 at 3.15 and 2 at 3.27 Å)", "Ge": "3 Mo at 2.63 Å and 6 Ti at 2.73 Å", "Si": "6 Mo at 2.45 Å and 3 Ti at 2.67 Å"}, "shortest_distances_of_other_pairs_Å": {"Ge–Ge": 3.27, "Si–Si": 3.27}, "lowest_mixture_of_other_formulas": [{"formula": "TiMo5Si2", "space_group": "P-4m2", "share_of_atoms": 0.444, "formation_energy_eV_per_atom": -0.439, "structure_is_by_analogy": true}, {"formula": "Ti5Ge4", "space_group": "Pnma", "share_of_atoms": 0.25, "formation_energy_eV_per_atom": -0.737, "structure_is_from": "the Materials Project"}, {"formula": "Ti4MoGe3", "space_group": "I4/mcm", "share_of_atoms": 0.222, "formation_energy_eV_per_atom": -0.658, "structure_is_from": "Alexandria"}, {"formula": "TiMoGe", "space_group": "Pnma", "share_of_atoms": 0.083, "formation_energy_eV_per_atom": -0.508, "structure_is_by_analogy": true}], "energy_above_that_mixture_meV_per_atom": 25}, "structure": {"cell": {"a": 6.997, "c": 3.27}, "sites": [["Ti", "3f", 0.3818, 0, 0], ["Mo", "3g", 0.7397, 0, 0.5], ["Ge", "2d", "1/3", "2/3", 0.5], ["Si", "1a", 0, 0, 0]], "relaxed_in": "r²SCAN", "before_relaxation": {"source": "a guess, made by putting other elements into another crystal's structure, and relaxing or resizing it with learned potentials", "space_group": "P-62m", "cell": {"a": 6.965, "c": 3.308}, "sites": [["Ti", "3f", 0.3953, 0, 0], ["Mo", "3g", 0.7409, 0, 0.5], ["Ge", "2d", "1/3", "2/3", 0.5], ["Si", "1a", 0, 0, 0]]}}, "notes_on_the_results": {"notes": ["The formation energy is relative to ω-Ti (lower in r²SCAN than its usual form), bcc Mo, diamond Ge and diamond Si.", "The relaxed crystal is itself among the listed phases, one built by analogy with a form of Ti₃Mn₃Ge₂Si.", "No lower state came from starting with parallel or opposed spins."]}, "run_times": {"relaxation_and_ground_state": ["The learned potential PET-MAD, first guess at the structure, which DFT may not use (9 atoms): 14 s on 4 vCPUs (AMD EPYC).", "r²SCAN single point, 14 runs: from 8 s (9 atoms, 275 k-points, light settings) to 36 s (18 atoms, 150 k-points, spin-polarised, light settings) on 4 vCPUs, summing to 4.3 min.", "r²SCAN single point, 5 runs (18 atoms, spin-polarised, light settings): from 10 s (150 k-points) to 27 s (198 k-points) on 16 vCPUs (AMD EPYC), summing to 1.8 min.", "r²SCAN relaxation (9 atoms, 297 k-points, 6 steps): 19 s on 4 vCPUs (AMD EPYC).", "r²SCAN relaxation (9 atoms, 735 k-points, 4 steps): 11 s on 16 vCPUs (AMD EPYC).", "r²SCAN single point with band energies (9 atoms, 432 k-points, bands at 162 k-points): 12 s on 16 vCPUs (AMD EPYC).", "Together these used 54 vCPU-minutes."]}}